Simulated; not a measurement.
{"formula": "CuInZrSe3", "space_group": "Cmcm", "property": "point defect", "of": {"defect": "F on Se's site", "site": ["Se", "8f", 0, 0.3716, 0.0532]}, "method": {"name": "r²SCAN supercell at one k-point, searched from several starting structures in PBEsol, corrected for its size, and set against HSE06's band edges", "program": "VASP 6.6.1, with our DFT code for the band edges and the permittivity, and pydefect 0.10.1 for the correction"}, "notes": ["Only the nearest neighbours are listed, so longer bonds may be left out.", "The remaining notes are on the crystal's structure and ground state.", "r²SCAN puts Cu's and Ag's filled d levels too high, so such a compound's gap is typically 0.6 to 1.1 eV too narrow, and can close."], "caution": "Some of these results are doubtful; see the notes after them.", "values": {"host_band_gap_eV": 0.79, "stable_charges": [1, 0], "transition_levels": [{"charges": "+1/0", "above_valence_band_eV": 0.79, "below_conduction_band_eV": 0.0, "kind": "shallow donor"}], "formation_energy_with_fermi_level_at_valence_band_top_eV": {"+1": 0.62, "0": 1.41}, "formation_energy_with_fermi_level_in_mid_gap_eV": 1.02, "growth_for_these_energies": {"favours_the_defect": "most", "chemical_potentials_from_elements_at_0_K_eV": {"F": -4.49, "Se": -1.24}, "in_equilibrium_with": ["the phases into which the crystal would decompose, in its place", "elemental Cu", "solid InSe from the Materials Project", "solid ZrSe₂ from the Materials Project", "solid Cu₇In₃ from the Materials Project", "solid ZrF₄ from the Materials Project"]}}, "structure": {"cell": {"a": 3.845, "b": 14.425, "c": 10.137}, "sites": [["Cu", "4c", 0, 0.4647, 0.25], ["In", "4c", 0, 0.749, 0.25], ["Zr", "4a", 0, 0, 0], ["Se", "4c", 0, 0.0691, 0.25], ["Se", "8f", 0, 0.3716, 0.0532]], "relaxed_in": "r²SCAN", "starting_structure": "a calculated one from the Alexandria database"}, "ground_state": {"method": "r²SCAN", "program": "our DFT code", "energy_above_hull_meV_per_atom": 51, "magnetic_order": "none"}, "notes_on_the_results": {"notes": ["Charges from +1 to −1 were calculated, in a supercell of 60 atoms whose images lie 10.1 Å apart. There, at one mean-value k-point, away from Γ, VASP relaxed eleven defect structures with PBEsol, and then, with r²SCAN, the best at each charge that the defect held. A relaxation stops, often at its first step in the second functional, once it is predicted to gain under 4 meV more in the first or 8 meV in the second, and that gain is counted. One that runs out of steps may have up to 50 meV left. The size correction (after Kumagai and Oba) uses a static permittivity of 40 to 75 by axis, from our DFT code's perturbation theory with r²SCAN. That functional gives this crystal a direct gap of only 0.44 eV, so the permittivity is a rough one, from a coarse k-mesh that avoids the points of high symmetry. Of two sites it is on the one that is lowest at a charge of +1, by 0.19 eV in PBEsol. Its other charges were started only there, and on another site its levels may differ.", "Aligned by the mean electrostatic potential, HSE06's valence-band top lies 0.23 eV below r²SCAN's, and its conduction-band bottom 0.11 eV above r²SCAN's, whose gap is 0.44 eV with the supercell's settings. Unless it is said below, a deep level stays put while those edges move, so its depth changes by that edge's shift.", "The level (+1/0) is shallow: no deeper state of its electron was found by a search that began in PBEsol, and a hydrogen-like model with a calculated band mass of 0.51 free-electron masses binds it by under 0.01 eV.", "At a charge of +1, it has 2 Zr at 2.20 Å, where Se had 1 Cu at 2.40 Å and 2 Zr at 2.72 Å (of which 1 Cu is now 2.76 Å away), and lies 1.0 Å off the site, and one Cu atom has moved 0.7 Å away from the defect's site.", "These energies put the crystal 51 meV per atom above its competing phases of other formulas, so it is taken as level with them, which narrows the chemical potentials' range or fixes them.", "At a charge of −1 the extra electrons spread widely from each of the search's usual starting structures that settled in PBEsol, whose conduction band lies too low. So four distorted starting structures were relaxed again at a k-point where that band lies 0.36 eV higher. None gave a settled structure with those electrons localised in the gap. A DX centre isn't ruled out.", "F₂ is taken as no richer than at 1000 K and 1 bar, and all else is at 0 K. No growth is in equilibrium with so unstable a crystal. Its own atoms' chemical potentials are on average 0.05 eV higher than those that are used, and one element's may be many times that, which would shift the formation energies, but not the levels."], "on_the_method": {"known_error": "Twenty donors' levels were 0.15 eV from measured ones on average, but the seven deeper than 0.1 eV were 0.4 off and the worst 1.4; formation energies were 0.5 eV off for Schottky and Frenkel pairs, nearly all in halides, and a like calculation of neutral oxygen vacancies was 0.8 eV off."}}, "run_times": {"this_property": ["Our DFT code, r²SCAN single point, 2 runs (12 atoms): 12 s (48 k-points) and 21 s (144 k-points) on 4 vCPUs (AMD EPYC).", "Our DFT code, HSE06 single point with band energies (12 atoms, 81 k-points, bands at 4 k-points): 4.2 min on 16 vCPUs (AMD EPYC).", "Our DFT code, HSE06 single point (12 atoms, 81 k-points): 1.8 min on 16 vCPUs (AMD EPYC).", "Our DFT code, r²SCAN single point with band energies (12 atoms, 80 k-points, bands at 4 k-points): 17 s on 4 vCPUs (AMD EPYC).", "Our DFT code, r²SCAN DFPT permittivity and Born charges with their ground state (12 atoms, 48 k-points): 4.4 min on 16 vCPUs (AMD EPYC).", "Our DFT code, r²SCAN DFPT Γ-point phonons with their ground state (12 atoms, 48 k-points): 22 min on 16 vCPUs (AMD EPYC).", "pydefect, finite-size charge corrections, 10 runs: 2 to 3 s each on 4 vCPUs (AMD EPYC), summing to 21 s.", "Its runs, timed or not, include those on the perfect crystal, and any on an element, but not those behind its hull of competing phases."]}}